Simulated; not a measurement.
{"step": "Ir(EtCp)(chd)* → Ir(EtCp)* + chd*", "covered_by": "O*, 12 in the cell, or 7.4 a nm²", "abbreviations": {"EtCp": "ethylcyclopentadienyl, C7H9", "chd": "1,3-cyclohexadiene, C6H8"}, "face": "Ir(111)", "about": "Part of a network of reactions for the thermal atomic layer deposition of Ir on itself. The slab was cut from the crystal at rev-vdW-DF2's lattice (a = 3.859 Å), and is 11.1 Å thick, with its lowest 67% of atoms held. In rev-vdW-DF2's tests of this slab with Cl, CO and an adatom, a finer k-mesh than the energies' moved an energy of adsorption by up to 0.02 eV (1.0%), a wider cell (where the site was the same) by 0.05 eV (2.3%), and more held layers by 0.06 eV (2.9%), where the percentages are of those energies' mean size.", "method": "Plane-wave PAW DFT in our DFT code. rev-vdW-DF2 made the structures and vibrations, from starts that learned potentials proposed, and r²SCAN+rVV10, optB88-vdW and RPBE are single points on those structures. optB88-vdW is close kin to rev-vdW-DF2, so their agreement shows little. RPBE has no dispersion, so it binds large fragments too weakly, to the slab and to each other. A star marks what is adsorbed. Energies are electronic, with no zero-point energy unless they say so. PET-MAD ran with D3 dispersion. The slab is Ir150, with its lowest 100 atoms held, in a cell of 1.61 nm² by 32.5 Å, with a dipole correction. Its k-mesh is 2×2 shifted for structures and 3×3 shifted for energies, which are extrapolated from a Gaussian smearing of 0.2 eV. Each energy had a search for lower electronic states. rev-vdW-DF2's also tested for a magnet, and the other methods have spin only where it found one. In a bond or a structure the slab's atoms are marked (s) and the layer's (l), and z is from the slab's highest atom under the layer alone. Atoms count as bonded within 1.22 times the sum of their covalent radii plus 0.1 Å, and hollows of different stacking aren't told apart. Wavenumbers are with the slab held still, so by the reduced mass the stretch of a bond to one of its atoms is too low, by up to about half where that atom is much the lighter. The layer is held still too, so the stretch of a heavy atom's bond to one of its light atoms can be several times too low. The layer's copies are spectators, and whatever the equation names is added to them. Every structure has that same count, which stay whole on the slab but are arranged anew, and its energy is taken against the layer alone, as its own search arranged it, which needn't be the lowest way. What is added can squeeze the spectators into the rest of a small cell, which can cost more than on a wide face at this coverage. Only a metal atom that is added, bare or in a complex, may bond to spectators, and not if one of its ligands is their like. Any other bond to one counts as another species, and so as another step. Whether such a layer would form, or last at a process's temperature, isn't tested here. Each reactant and product is at its lowest found, in a cell of its own with the whole layer. But Ir(EtCp)(chd)* was sought by landing the free molecule, so a lower form may lie behind a barrier. A path may pass through such a form, and the values still count from the given one.", "the_layer_alone_in_rev-vdW-DF2": {"copies_by_their_bonds": {"O to 3 Ir": 12}}, "search": "The learned potential PET-MAD began 64 scans, tried tops in 112 further arrangements of the spectators, and refined the lowest. DFT tried 3 of its lowest paths, and a lower one may exist. Moves between sites, of the spectators too, are taken to be faster than the step.", "known_errors": ["Against 15 barriers of small molecules on Ru, Rh, Ir and NiAl, derived from measurements (three are those of functionals that match molecular beams, one of them RPBE), the mean absolute error was 0.41 eV (46% of the mean size) in rev-vdW-DF2, 0.50 (55%) in r²SCAN+rVV10, 0.35 (39%) in optB88-vdW and 0.16 (18%) in RPBE. On average rev-vdW-DF2 put the 7 from the gas 0.56 eV (77%) too low, the 5 splittings on the surface 0.29 eV (31%) too low and the 3 recombinations 0.28 eV (22%) too high. In rev-vdW-DF2, 29 differences between them of over 0.2 eV (0.87 on average) were 58% off, and 86% had the right sign. So rev-vdW-DF2 missed our pass mark (0.2 eV and 25%, with differences under 50% off and 85% right in sign). RPBE met it. Trends between faces are barely tested. No measured case had a halogen, a precursor or a large ligand, or was on Mo or a silicide.", "In all 26 whole reactions that were checked against tabulated enthalpies (of metal halides, carbonyls and RuO₄), all four methods put the way from the gaseous precursor to the film too far uphill, by a mean 1.6 to 1.9 eV a molecule (47% to 57% of the mean size). Their spread doesn't show this error, and how it's shared among the steps is unknown.", "That check is of clean faces. Among spectators only two values were checked, water's binding among O on Ru and CO's barrier to burning among O on Rh (with 0.44 of a layer, against the measured 0.5), and the mean absolute error was 0.18 eV (20% of the mean size) in rev-vdW-DF2, 0.33 (37%) in r²SCAN+rVV10, 0.18 (21%) in optB88-vdW and 0.27 (30%) in RPBE. These are too few for a pass.", "A lower arrangement may exist. A fragment that is no step's reactant has seldom had such a start.", "Of 161 random states and tops on covered faces, a search twice as long from another seed found one lower by over 0.1 eV for 29 (18%), by 1.12 eV at most, and only a higher one for 25. It found one for 1 of the 2 that had none.", "In 14 random cases with no spin in the narrower cells, VASP's r²SCAN+rVV10 gave the saddles' heights over their two ends within 0.008 eV of this program's on average (1.0% of their mean size), and 0.04 eV at worst."], "outcome": "The top is a saddle that was converged on DFT's forces, with a negative curvature along its mode. DFT relaxations from its two sides gave the structures before and after it. Those could stop at 0.05 eV/Å, so either may be a shelf and no true minimum. It's the highest point of a path of several stages, not all of which DFT followed. The reactants are still whole on both sides of this saddle, so it only changes how they're bound. A further search went on from there towards the products, and its top lies 1.21 eV lower in rev-vdW-DF2.", "top_above_the_reactants_eV": {"covered": {"rev-vdW-DF2": 1.22, "r²SCAN+rVV10": 1.16, "optB88-vdW": 1.15, "RPBE": 1.99, "range": "0.84 eV, 61% of their mean size (0.07 eV without RPBE)"}}, "top_above_the_free_molecule_eV": {"covered": {"rev-vdW-DF2": 0.03, "r²SCAN+rVV10": -0.24, "optB88-vdW": -0.3, "RPBE": 2.16, "range": "2.46 eV, 360% of their mean size (0.33 eV without RPBE)", "signs": "differ, but only by RPBE's"}}, "rates": {"about": "By transition-state theory, at kT/h over the highest in free energy of the top and the two sides, with no tunnelling, diffusion or count of equivalent paths. Where two fragments meet, a constant is per site, and is to be multiplied by both coverages. The adsorbate's atoms vibrate harmonically on a rigid slab, with imaginary modes and those under 50 cm⁻¹ raised to that, which understates the entropy of what is loosely bound. They leave out the layer's own vibrations and the entropy of its arrangements. The products apart have no energy here, so no rise to them is counted.", "°C": [200, 300, 400], "forward": {"rev-vdW-DF2_zero_point_change_to_the_top_eV": 0.0, "rev-vdW-DF2_prefactor_over_the_top_at_300_°C_per_s": "1.3e+12", "log10_rate_constant_per_s": {"rev-vdW-DF2": [-0.9, 1.4, 3.0], "r²SCAN+rVV10": [-0.3, 1.9, 3.4], "optB88-vdW": [-0.2, 1.9, 3.5], "RPBE": [-9.2, -5.4, -2.8], "range": [9.0, 7.3, 6.3], "range_without_RPBE": [0.7, 0.5, 0.5]}}, "from_the_gas": {"about": "Of an ideal gas that is trapped at every collision, and then either leaves or takes this step, on 15 sites a nm². It assumes a free way to where the path begins, which may be a ready hole in the layer, so the real chance may be orders of magnitude lower.", "collisions_per_site_and_s_at_10_Pa": [4200.0, 3800.0, 3500.0], "log10_chance_per_collision_if_the_way_in_is_free": {"rev-vdW-DF2": [-6.4, -6.1, -5.9], "r²SCAN+rVV10": [-3.5, -3.8, -3.9], "optB88-vdW": [-2.9, -3.3, -3.5], "RPBE": [-29.1, -24.9, -21.9], "range": [26.2, 21.6, 18.4], "range_without_RPBE": [3.5, 2.8, 2.4]}}}, "in_rev-vdW-DF2": {"apart": {"Ir(EtCp)(chd)*": "no bond to the slab"}, "along_the_path": {"before": {"eV_against_the_top_on_the_structures_mesh": -1.0, "parting_Ir1–C20_Å": 2.14, "bonded": "no bond to the slab"}, "top": {"eV_against_the_top_on_the_structures_mesh": 0.0, "parting_Ir1–C20_Å": 2.14, "bonded": "Ir to 1 Ir"}, "after": {"eV_against_the_top_on_the_structures_mesh": -1.36, "parting_Ir1–C20_Å": 2.29, "bonded": "Ir to 3 Ir"}}, "at_the_top": {"bonds_to_the_slab_Å": {"Ir1–Ir(s)": [2.99]}, "own_bonds_Å": {"C2–C6": 1.53, "Ir1–C9": 2.27, "C6–C9": 1.5, "Ir1–C10": 2.25, "C9–C10": 1.42, "Ir1–C12": 2.17, "C10–C12": 1.45, "Ir1–C14": 2.19, "C12–C14": 1.44, "Ir1–C16": 2.21, "C9–C16": 1.46, "C14–C16": 1.43, "Ir1–C18": 2.37, "Ir1–C20": 2.14, "C18–C20": 1.45, "Ir1–C22": 2.21, "C20–C22": 1.41, "C22–C24": 1.51, "C24–C27": 1.54, "C18–C30": 1.38, "C27–C30": 1.49}, "bader_charge_e": 0.94, "bader_charges_e": {"Ir1": 0.51, "C2": 0.03, "C6": 0.07, "C9": -0.06, "C10": -0.09, "C12": -0.08, "C14": -0.06, "C16": -0.09, "C18": -0.07, "C20": -0.11, "C22": -0.07, "C24": 0.06, "C27": 0.04, "C30": -0.03}, "work_function_eV": {"the_layer_alone": 6.26, "with_it": 3.8}, "wavenumbers_cm-1": "141i 30 34 43 61 68 87 90 105 117 138 164 165 222 239 247 308 329 347 364 372 406 533 536 547 550 574 648 711 760 797 805 824 828 836 844 859 875 888 895 908 940 955 964 988 994 999 1023 1036 1038 1047 1064 1135 1148 1169 1189 1198 1222 1253 1283 1303 1308 1333 1336 1342 1359 1371 1393 1408 1423 1433 1437 1440 1454 1457 1525 2900 2923 2930 2937 2945 2974 2990 3019 3022 3027 3045 3057 3070 3112 3137 3142 3156", "to_the_nearest_spectators_Å": ["H7–O(l) 2.29", "H23–O(l) 2.35", "H23–O(l) 2.58"], "structure_Å": "Ir1 0.00 0.00 3.21; C2 -0.25 -3.56 3.87; H3 -0.99 -3.16 4.58; H4 -0.29 -4.65 3.91; H5 -0.55 -3.25 2.85; C6 1.17 -3.07 4.19; H7 1.87 -3.58 3.53; H8 1.42 -3.34 5.23; C9 1.40 -1.59 4.04; C10 2.03 -0.94 2.95; H11 2.40 -1.46 2.06; C12 2.12 0.48 3.21; H13 2.60 1.22 2.57; C14 1.60 0.70 4.53; H15 1.55 1.66 5.03; C16 1.12 -0.56 5.03; H17 0.68 -0.73 6.00; C18 -2.27 -0.38 3.79; H19 -2.70 -1.22 3.25; C20 -1.96 0.85 3.07; H21 -2.38 1.01 2.08; C22 -1.16 1.80 3.74; H23 -0.85 2.68 3.17; C24 -1.34 2.01 5.23; H25 -0.45 2.48 5.68; H26 -2.15 2.76 5.33; C27 -1.73 0.73 6.00; H28 -0.98 0.47 6.76; H29 -2.65 0.91 6.59; C30 -2.02 -0.45 5.14; H31 -2.16 -1.41 5.65; Ir(s) -0.47 -0.49 0.30; O(l) 2.07 -3.75 1.25; O(l) -1.98 3.35 1.22; O(l) 0.75 3.29 1.25"}}, "notes": ["Ir(EtCp)(chd)* is bound differently on the clean face (C to 1 Ir), so the two faces' values are of unlike states.", "The clean face's top is no saddle.", "In RPBE the reactant lies above the free molecule at this structure, so barriers and rates from that state mean little there."], "doubts": ["The barrier to getting through the layer from the gas has no estimate here, and may be what limits this step.", "Some of these results are doubtful; see the notes after them."], "notes_on_the_results": {"doubts": ["Ir(EtCp)(chd)* has no bond to the surface, but a Bader charge of +0.50 e in rev-vdW-DF2. The energy of such a transfer of charge depends on the cell's area, and these functionals tend to overstate it.", "In rev-vdW-DF2 1 of 5 starts of Ir(EtCp)(chd)* didn't stay as they were. The lowest of those became IrH(cyclo[CCHCH2CH2CHCH])(EtCp)*, 0.23 eV below the given state, which may be short-lived."]}, "run_times": ["a search for a fragment's layers with the learned potential PET-MAD (179 atoms): 2,130 s on 16 vCPUs (AMD EPYC).", "anneals by molecular dynamics, and relaxations with a learned potential, and not DFT (162 atoms): 146 s on one shared H100.", "relaxations with a learned potential, and not DFT (162 atoms): 1 s on one shared H100.", "rev-vdW-DF2 relaxation of a slab in our DFT code, 4 runs (162 atoms): 179 to 242 s each on 16 vCPUs (AMD EPYC).", "a run of our DFT code that needed more memory, 4 runs (162 to 193 atoms): 199 to 4,324 s each on 16 vCPUs (AMD EPYC).", "rev-vdW-DF2 single point on a slab in our DFT code, with a search for lower electronic states, 3 runs (162 to 193 atoms): 723 to 973 s each on 32 vCPUs (AMD EPYC, Intel Xeon).", "a search for a fragment's poses with the learned potential PET-MAD (181 atoms): 1,815 s on 16 vCPUs (AMD EPYC).", "a search for a step's saddles with the learned potential PET-MAD, 3 runs (181 to 193 atoms): 4,177 to 10,916 s each on 16 vCPUs (AMD EPYC, Intel Xeon).", "a search for a fragment's poses among spectators with the learned potential PET-MAD (193 atoms): 830 s on 16 vCPUs (Intel Xeon).", "rev-vdW-DF2 search for a saddle and its ends in our DFT code, with the learned potential PET-MAD choosing the steps (193 atoms): 25,967 s on 32 vCPUs (AMD EPYC).", "r²SCAN+rVV10 single point on a slab in our DFT code, with a search for lower electronic states, 2 runs (162 to 193 atoms): 968 to 1,604 s each on 16 vCPUs (AMD EPYC, Intel Xeon).", "optB88-vdW single point on a slab in our DFT code, with a search for lower electronic states, 2 runs (162 to 193 atoms): 267 to 391 s each on 16 vCPUs (AMD EPYC, Intel Xeon).", "RPBE single point on a slab in our DFT code, with a search for lower electronic states, 2 runs (162 to 193 atoms): 201 to 288 s each on 16 vCPUs (AMD EPYC, Intel Xeon).", "rev-vdW-DF2 single point on a slab in our DFT code, with a search for lower electronic states (162 atoms): 91 s on 16 vCPUs (AMD EPYC).", "rev-vdW-DF2 relaxation of a held top in our DFT code, with the learned potential PET-MAD choosing the steps (193 atoms): 1,712 s on 16 vCPUs (AMD EPYC).", "rev-vdW-DF2 search for a saddle and its ends in our DFT code, with the learned potential PET-MAD choosing the steps, 2 runs (193 atoms): 3,709 to 37,986 s each on 16 vCPUs (Intel Xeon).", "rev-vdW-DF2 force constants of an adsorbate by finite differences in our DFT code, 6 runs (193 atoms): 2,516 to 2,798 s each on 16 vCPUs (AMD EPYC, Intel Xeon)."]}